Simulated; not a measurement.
{"formula": "YNiBi", "space_group": "F-43m", "property": "refractive index and optical absorption", "method": {"name": "r²SCAN by independent particles, moved to HSE06's gap, without excitons, local fields, phonons or spin–orbit coupling", "program": "dft", "known_error": "In our tests on 54 crystals with direct gaps over 1.2 eV, it missed the refractive index measured below the gap by 3% on average, while Abbe numbers were about a quarter too high, and absorption near the edge was often only half the measured."}, "notes": ["The onsets share the error of HSE06's gap. In our tests on eight compounds of Cr, Fe, Co or Ni without moments, HSE06's gap was always wider than the measured one, by 0.5 to 2.3 eV, about as much as it lay above plain r²SCAN's.", "The remaining notes are on the crystal's structure and ground state.", "The ground state's two gaps alone don't show whether spin–orbit coupling has inverted the bands.", "Without spin–orbit coupling, the gap in r²SCAN of a compound of Pb, Bi or Po can be far wider than the real one, as it is in PbTe and Bi₂Te₃."], "caution": "Some of these results are doubtful; see the notes after them.", "structure": {"cell": {"a": 6.449}, "sites": [["Y", "4a", 0, 0, 0], ["Ni", "4c", 0.25, 0.25, 0.25], ["Bi", "4b", 0.5, 0.5, 0.5]], "relaxed_in": "r²SCAN", "starting_structure": "a calculated one from the Materials Project"}, "values": {"refractive_index_at_long_wavelengths": 4.2, "electronic_permittivity": 17.6, "refractive_index_at_589_nm": 4.81, "abbe_number": null, "onset_of_direct_absorption_at_1_per_μm_eV": 1.19, "onset_above_band_gap_eV": 0.88, "onset_of_direct_absorption_at_10_per_μm_eV": 1.39, "direct_absorption_at_589_nm_per_μm": 50, "efficiency_of_an_ideal_solar_cell_0.5_μm_thick_by_direct_absorption_percent": 2.7}, "ground_state": {"method": "r²SCAN", "program": "dft", "energy_above_hull_meV_per_atom": 0, "magnetic_order": "none"}, "notes_on_the_results": {"notes": ["Every transition is moved up by 0.30 eV, which makes the least direct gap 1.19 eV, as in HSE06. The band gap in HSE06 is 0.31 eV, and without phonons nothing is absorbed between the two.", "The transition across r²SCAN's least direct gap, at Γ, is allowed: its Kane energy 2|p|²/m is 7.1 eV, as a mean over polarisations. That is summed over the 3 transitions within about 0.03 eV of the lowest.", "Up to 8 eV, the mean ε₂, smoothed, has peaks of 22 at 2.2 eV and 17 at 4.3 eV.", "Light of 589 nm lies above the direct gap, so the index there is the real part of a complex one, which we haven't tested and which can change fast with the wavelength. The index doesn't rise from 656 nm to 486, where it is 5.20 and 3.84, so it has no Abbe number.", "Sunlight (AM1.5G) offers 68.9 mA/cm² above the band gap of 0.31 eV, of which a film 500 nm thick on a mirror, with no reflection at its front, absorbs 40.4. With only the radiative loss of a perfect absorber with that gap, a film's efficiency would be 2.7%. That counts only direct absorption. With so indirect a gap a real film also absorbs with a phonon's help, as silicon does, and could be far more efficient.", "Spin–orbit coupling, which is left out, narrows the least direct gap by 0.33 eV, and may move the onsets by as much. A solar cell's efficiency could be far from this one."]}, "run_times": {"this_property": ["HSE06 single point (3 atoms, 6×6×6 k-mesh): 18 s on 16 vCPUs (Intel Xeon).", "r²SCAN single point with independent-particle optics, 2 runs (3 atoms, 8×8×8 k-mesh): 6 s (1 k-point for the optics, 16 empty bands) and 12 s (24 empty bands) on 4 vCPUs (AMD EPYC).", "Together these used 6.0 vCPU-minutes."]}}